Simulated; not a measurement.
{"formula": "Pd3Cu2Sn", "space_group": "Cmmm", "property": "orbital make-up of the electronic states", "method": {"name": "r²SCAN, with Löwdin's projections of the states", "program": "our DFT code", "known_error": "In our tests on 61 crystals, our DFT code and VASP agreed within 0.05 eV on a centre and 1 point on a share nine times in ten, but another choice of orbitals often changes a share by 10 to 60% of itself, and typically moves a centre by 0.1 eV, or by 0.3 for an early metal's d and 0.7 for a metal's p."}, "notes": ["Our DFT code projects the states on free atoms' orbitals, made orthogonal by Löwdin's method, and our own script averages over energy, so counts and shares are approximate.", "A shell's centre is the mean energy of the middle 80% of its filled states, over all its element's atoms, and its marks are the means around their 10% and 90% points. Its count includes its share of the bonds, so a formally empty shell has one too.", "Energies are from the Fermi level, and states are counted down to −12 eV, or −17 for Sn 5s and Sn 5p. A shell may have gaps between its marks, so its centre is a mean and needn't be a level. Weight in a distant band can pull a mark far out, and the centre too.", "Densities of states are of both spins, and are converged to about 5%, except beside narrow peaks and in dips. Those at the Fermi level are averaged over about 0.1 eV, so beside a steep edge they take in its tail.", "The rest of the states lies in shells that aren't named, such as most elements' outer s, or in no orbital, as between the atoms. Most metals' empty p shells aren't projected on, so their neighbours' counts and shares take in part of that weight.", "These states are calculated without spin–orbit coupling, which would split Sn 5p."], "values": {"filled_shells": {"Pd 4d": {"electrons_per_atom": 9.4, "centre_eV": -3.31, "lower_mark_eV": -5.1, "upper_mark_eV": -1.5}, "Cu 3d": {"electrons_per_atom": 9.8, "centre_eV": -2.39, "lower_mark_eV": -4.1, "upper_mark_eV": -1.4}, "Sn 5s": {"electrons_per_atom": 1.3, "centre_eV": -8.53, "lower_mark_eV": -10.5, "upper_mark_eV": -2.3}, "Sn 5p": {"electrons_per_atom": 2.7, "centre_eV": -4.45, "lower_mark_eV": -6.8, "upper_mark_eV": -0.9}}, "states_at_the_fermi_level_per_eV_per_atom": 0.33, "mean_states_per_eV_per_atom_in_ranges_from_the_fermi_level": {"−1.5 to 0 eV": 0.73, "−0.3 to 0 eV": 0.3, "0 to 0.3 eV": 0.35, "0 to 1.5 eV": 0.33}, "shares_at_the_fermi_level_percent": {"Pd 4d": 35, "Sn 5p": 19, "Cu 3d": 12, "Sn 5s": 5, "the rest": 30}, "states_at_the_fermi_level_per_eV_per_atom_of_its_element": {"Pd 4d": 0.23, "Cu 3d": 0.12, "Sn 5s": 0.091, "Sn 5p": 0.38}}, "structure": {"cell": {"a": 4.5, "b": 13.538, "c": 5.783}, "sites": [["Pd", "4k", 0, 0, 0.2382], ["Pd", "8n", 0, 0.3346, 0.2436], ["Cu", "2b", 0.5, 0, 0], ["Cu", "2c", 0.5, 0, 0.5], ["Cu", "4i", 0, 0.1676, 0], ["Sn", "4j", 0, 0.1603, 0.5]], "relaxed_in": "r²SCAN", "starting_structure": "a calculated one from the Alexandria database"}, "ground_state": {"method": "r²SCAN", "program": "our DFT code", "energy_above_hull_meV_per_atom": 46, "magnetic_order": "none"}, "notes_on_the_results": {"notes": ["Within 1.5 eV of the Fermi level the density of states, per eV and atom and averaged over about 0.1 eV, is highest (2.34) at −1.45 eV. Within 1.5 eV of the Fermi level it is lowest (0.29) at −0.25 eV."]}, "run_times": {"this_property": ["Our DFT code, r²SCAN single point with density of states (12 atoms, 384 k-points, 2,700-point k-mesh for the density of states): 65 s on 16 vCPUs (Intel Xeon)."]}}